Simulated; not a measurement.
{"material": "amorphous Ta₆₇N₃₃", "nominal_atomic_percent": {"N": 33.0, "Ta": 67.0}, "how_its_cells_were_made": "The learned potential PET-MAD-S 1.6 cooled 6 melts of about 100 atoms (starting temperature 4400 to 4500 K) at 98 to 300 K/ps, with its pressure corrected to DFT's, to 45% of their starting temperature, and then to 300 K in a few ps. VASP, in r²SCAN at one k-point, without spin, then relaxed each glass's atoms and volume at 0 K. Springs keep nitrogen atoms from pairing while a cell is hot, so a real melt might lose that nitrogen as gas. So fast a quench leaves more disorder than a real glass has, and the composition may really crystallise or unmix.", "cell": "Number 1 of 6. One cell's values scatter about the glass's.", "atoms_in_the_cell": {"N": 33, "Ta": 67}, "structure": {"method": "A learned potential's quench, relaxed in r²SCAN by VASP.", "cubic_cell_side_angstrom": 11.235, "positions_angstrom": {"N": [[11.04, 7.05, 10.24], [3.68, 4.63, 7.22], [4.75, 2.45, 8.34], [10.2, 1.27, 0.88], [6.37, 2.41, 0.9], [9.01, 0.15, 6.9], [4.62, 0.01, 1.59], [11.21, 10.81, 10.1], [9.6, 7.37, 6.51], [8.21, 7.67, 2.9], [10.22, 4.0, 10.67], [9.86, 10.65, 4.5], [5.81, 6.0, 5.83], [0.28, 8.66, 8.12], [6.31, 6.06, 2.05], [2.63, 9.91, 9.46], [1.63, 1.42, 6.51], [8.17, 7.68, 10.12], [2.74, 3.69, 4.71], [6.45, 10.74, 7.68], [9.64, 9.99, 1.73], [1.07, 2.5, 9.26], [9.9, 3.81, 8.19], [5.66, 9.22, 3.86], [2.96, 7.44, 6.19], [6.35, 1.9, 4.73], [8.56, 5.29, 4.9], [3.86, 6.07, 3.37], [2.82, 3.15, 0.63], [2.05, 5.3, 9.82], [10.94, 2.63, 2.97], [7.61, 0.52, 2.75], [0.73, 5.44, 7.25]], "Ta": [[2.83, 4.29, 2.47], [8.44, 3.74, 9.66], [6.38, 6.11, 9.67], [2.66, 11.21, 2.94], [1.03, 3.83, 11.01], [0.82, 8.89, 10.11], [7.2, 2.59, 2.87], [3.18, 0.08, 5.81], [10.25, 10.41, 8.26], [5.87, 1.35, 6.71], [0.57, 7.55, 6.29], [9.33, 6.03, 11.2], [7.79, 9.63, 2.47], [2.36, 9.05, 7.53], [9.63, 3.34, 1.35], [1.81, 6.89, 3.52], [5.73, 4.4, 7.66], [1.41, 6.48, 0.36], [9.88, 0.79, 2.93], [4.78, 9.22, 1.93], [8.91, 9.63, 10.84], [5.98, 7.17, 3.84], [6.95, 3.97, 5.28], [1.67, 0.48, 8.52], [0.38, 9.54, 4.12], [0.35, 2.99, 7.26], [8.26, 5.56, 2.78], [8.12, 0.69, 4.98], [0.21, 10.65, 1.0], [4.2, 8.33, 10.24], [10.34, 7.93, 1.92], [3.29, 2.65, 6.91], [2.71, 6.09, 8.08], [6.88, 8.92, 8.79], [1.19, 1.97, 1.6], [7.09, 7.62, 0.73], [6.05, 10.53, 11.13], [7.75, 0.5, 9.04], [11.04, 0.53, 5.98], [3.49, 8.9, 4.67], [10.61, 1.52, 10.15], [10.1, 6.77, 4.4], [8.02, 1.28, 0.53], [9.78, 3.4, 4.55], [11.15, 5.29, 9.16], [9.14, 9.33, 5.94], [6.24, 9.61, 5.9], [7.49, 6.97, 6.5], [4.06, 5.21, 5.17], [9.66, 7.64, 8.63], [0.09, 5.02, 2.49], [3.18, 2.16, 9.9], [4.42, 2.51, 4.24], [1.32, 2.28, 4.32], [4.53, 10.69, 8.54], [4.38, 6.52, 1.43], [1.09, 4.89, 5.29], [4.88, 7.6, 7.18], [9.62, 5.21, 6.75], [6.63, 4.51, 0.75], [2.09, 8.77, 1.66], [5.98, 2.52, 9.96], [3.08, 10.92, 0.02], [4.44, 2.04, 1.36], [5.53, 0.09, 3.69], [3.87, 4.77, 10.75], [8.85, 2.26, 7.18]]}}, "density": {"method": "The volume that VASP's r²SCAN gave after the learned potential's quench.", "known_error": "Against 31 measured amorphous metals it was 3% high on average, and its root-mean-square error in a change was 9%.", "g_per_cm3": 14.7}, "resistivity": {"method": "Calculated by the Kubo–Greenwood formula, in r²SCAN without spin, by our plane-wave PAW DFT code, at 500 eV on a shifted 3×3×3 mesh. The formula's delta function is broadened to a half-width of 0.1 eV at 1/e of its height. The conductivity is averaged over the axes. The structure is VASP's relaxed one, with no thermal motion, so the temperature enters only by the Fermi function. Spin–orbit coupling, localisation beyond the cell, and a real sample's impurities, voids and surfaces are left out.", "known_error": "It narrowly missed our bar on 93 measured amorphous metals with under 40% of Mn, Fe and Co. It was about 10% low on average, and the root-mean-square error of the logarithm was 26% (32% among films), against 53% for one constant. By a split made afterwards, the 71 that are based on transition metals give 21% against 28%, with 83% of clearly different pairs in the right order, where our bar is 85%. All ten that measure over 300 µΩ cm came out at 0.4 to 0.7 of that. Only one of the 93 held nitrogen, and none was a boride or phosphide of an early transition metal.", "cautions": ["Some of these results are doubtful; see the notes after them."], "at_300_k_microohm_cm": 219.0, "at_other_broadenings_microohm_cm": {"0.05 eV": 241.0, "0.2 eV": 203.0, "0.4 eV": 201.0}, "notes_on_the_results": {"cautions": ["In this cell, the program found no broadening at which the conductivity is level at 300 K.", "The ten checked alloys that were calculated at over 200 µΩ cm came out at 0.5 to 1.4 of their measured values, and mostly too low."]}}, "density_of_states": {"method": "Our sums over the same levels, in r²SCAN without spin, by our plane-wave PAW DFT code, each broadened by exp(−x²/s²) with s = 0.15 eV, and counting both spins.", "known_error": "It wasn't checked against measurements. A measured Sommerfeld coefficient is larger than the bare one, by the electrons' coupling to vibrations and spins.", "at_the_fermi_level_per_ev_and_atom": 0.43}, "run_times": ["r²SCAN ground state and Kubo–Greenwood sums in our DFT code (100 atoms): 202 s on 16 vCPUs (AMD EPYC)."]}